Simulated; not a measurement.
{"formula": "BaClF", "space_group": "P4/nmm", "property": "relaxed structure and ground state", "method": {"name": "rVV10", "program": "VASP 6.6.1", "in_general": "The crystal is relaxed with density functional theory in VASP, a plane-wave PAW code, using rVV10, a nonlocal van der Waals functional, with spin. DFT starts from a learned potential's guess (PET-MAD or PET-OMat) where that lies near the starting structure, and from the starting structure too where the guess goes far. A few collinear magnetic orders are tried wherever a moment survives, and the relaxation keeps the starting symmetry unless such an order lowers it. All this is at 0 K, for perfectly ordered crystals, without zero-point energy, spin–orbit coupling or a Hubbard U. VASP gives the energies, forces and stresses, and our own optimiser moves the atoms and the cell, with the stress corrected for the finite cutoff."}, "structure": {"origin_choice": 2, "cell": {"a": 4.398, "c": 7.264}, "sites": [["Ba", "2c", 0.25, 0.25, 0.206], ["Cl", "2c", 0.25, 0.25, 0.6473], ["F", "2a", 0.75, 0.25, 0]], "relaxed_in": "rVV10", "starting_structure": "a measured one from the Crystallography Open Database", "before_relaxation": {"space_group": "P4/nmm", "origin_choice": 2, "cell": {"a": 4.394, "c": 7.225}, "sites": [["Ba", "2c", 0.25, 0.25, 0.2049], ["Cl", "2c", 0.25, 0.25, 0.6472], ["F", "2a", 0.75, 0.25, 0]]}}, "values": {"volume_Å3_per_atom": 23.42, "density_g_per_cm3": 4.53, "formation_energy_eV_per_atom": -3.519, "band_gap_eV": 5.22, "least_direct_gap_eV": 5.22, "magnetic_order": "none"}, "measured": ["Measured at an unlisted temperature: a = 4.394 Å and c = 7.225 Å (Sauvage, Acta Crystallographica B, 1974; COD 9013891). The relaxed volume is 0.7% larger. In the measured cell, the relaxed fractional coordinates put every atom within 0.01 Å of its measured place."], "notes_on_the_results": {"notes": ["Relaxed BaClF: space group P4/nmm, 6 atoms in the primitive cell, 23.42 Å³ per atom, 4.53 g/cm³", "Neighbours: Ba has 4 F at 2.66 Å and 5 Cl (1 at 3.21 and 4 at 3.29 Å) [1 more Cl at 4.06 Å]. Cl has 5 Ba (1 at 3.21 and 4 at 3.29 Å). F has 4 Ba at 2.66 Å.", "Formation energy: −3.519 eV per atom, from bcc Ba (space group Im-3m), Cl₂ molecules and F₂ molecules.", "Magnetism: no moments survive from a start with parallel spins.", "Band gap (rVV10): 5.22 eV, direct, at Γ."]}, "run_times": {"this_calculation": ["VASP, rVV10 single point, 2 runs (6 atoms): 44 s (128 k-points) and 49 s (36 k-points, spin-polarised, light settings) on 16 vCPUs (AMD EPYC).", "The learned potential PET-OMat, finite-difference Hessian to precondition DFT's relaxation (6 atoms): 9 s on 4 vCPUs (AMD EPYC).", "VASP, rVV10 relaxation (6 atoms, 36 k-points, 4 steps): 72 s on 16 vCPUs (AMD EPYC).", "VASP, rVV10 single point with band energies (6 atoms, 64 k-points, bands at 66 k-points): 45 s on 16 vCPUs (Intel Xeon).", "Together these used 57 vCPU-minutes."]}}